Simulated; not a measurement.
{"formula": "ZrPd8Al2", "space_group": "Immm", "property": "orbital make-up of the electronic states", "method": {"name": "r²SCAN, with Löwdin's projections of the states", "program": "our DFT code", "known_error": "In our tests on 61 crystals, our DFT code and VASP agreed within 0.05 eV on a centre and 1 point on a share nine times in ten, but another choice of orbitals often changes a share by 10 to 60% of itself, and typically moves a centre by 0.1 eV, or by 0.3 for an early metal's d and 0.7 for a metal's p."}, "notes": ["Our DFT code projects the states on free atoms' orbitals, made orthogonal by Löwdin's method, and our own script averages over energy, so counts and shares are approximate.", "A shell's centre is the mean energy of the middle 80% of its filled states, over all its element's atoms, and its marks are the means around their 10% and 90% points. Its count includes its share of the bonds, so a formally empty shell has one too.", "Energies are from the Fermi level, and states are counted down to −12 eV, or −17 for Zr 4d and Al 3p. A shell may have gaps between its marks, so its centre is a mean and needn't be a level. Weight in a distant band can pull a mark far out, and the centre too.", "Densities of states are of both spins, and are converged to about 5%, except beside narrow peaks and in dips. Those at the Fermi level are averaged over about 0.1 eV, so beside a steep edge they take in its tail.", "The rest of the states lies in shells that aren't named, such as most elements' outer s, or in no orbital, as between the atoms. Most metals' empty p shells aren't projected on, so their neighbours' counts and shares take in part of that weight."], "structure": {"cell": {"a": 4.017, "b": 6.898, "c": 12.298}, "sites": [["Zr", "2a", 0, 0, 0], ["Pd", "4h", 0, 0.1987, 0.5], ["Pd", "4j", 0.5, 0, 0.1492], ["Pd", "8l", 0, 0.2809, 0.1652], ["Al", "4i", 0, 0, 0.3132]], "relaxed_in": "r²SCAN", "starting_structure": "a calculated one from the Alexandria database"}, "values": {"filled_shells": {"Zr 4d": {"electrons_per_atom": 2.7, "centre_eV": -3.14, "lower_mark_eV": -5.2, "upper_mark_eV": -0.6}, "Pd 4d": {"electrons_per_atom": 9.3, "centre_eV": -3.09, "lower_mark_eV": -5.0, "upper_mark_eV": -1.3}, "Al 3p": {"electrons_per_atom": 2.0, "centre_eV": -3.61, "lower_mark_eV": -5.7, "upper_mark_eV": -0.7}}, "states_at_the_fermi_level_per_eV_per_atom": 0.35, "mean_states_per_eV_per_atom_in_ranges_from_the_fermi_level": {"−1.5 to 0 eV": 0.71, "−0.3 to 0 eV": 0.34, "0 to 0.3 eV": 0.32, "0 to 1.5 eV": 0.33}, "shares_at_the_fermi_level_percent": {"Pd 4d": 37, "Al 3p": 19, "Zr 4d": 15, "the rest": 28}, "states_at_the_fermi_level_per_eV_per_atom_of_its_element": {"Zr 4d": 0.59, "Pd 4d": 0.18, "Al 3p": 0.36}}, "ground_state": {"method": "r²SCAN", "program": "our DFT code", "energy_above_hull_meV_per_atom": 55, "magnetic_order": "none"}, "notes_on_the_results": {"notes": ["Within 1.5 eV of the Fermi level the density of states, per eV and atom and averaged over about 0.1 eV, is highest (1.29) at the lower end of that range. Within 1.5 eV of the Fermi level it is lowest (0.26) at +0.45 eV."]}, "run_times": {"this_property": ["Our DFT code, r²SCAN single point with density of states (11 atoms, 9×9×9 k-mesh, 17×17×17 k-mesh for the density of states): 49 s on 16 vCPUs (AMD EPYC)."]}}